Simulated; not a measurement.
{"formula": "NiFeTe2", "space_group": "P-4m2", "property": "magnetic moments under pressure", "method": {"name": "r²SCAN+rVV10, from cells of slightly less and more volume with the shape and atoms relaxed, at 0 K", "program": "dft", "known_error": "In our tests of r²SCAN on three strongly magnetic metals, the net moment's fall with pressure was within 12% of the measured one in two of them, but three times too small in YFe₂, and in 29 crystals whose d ln m/d ln V was 1 or more, another meta-GGA found no magnetic order in half, and typically differed by a factor of two in the rest."}, "notes": ["Its molecules, chains or layers are only weakly bound to one another, so the modulus, and any slope per GPa, is rough.", "The values leave out spin–orbit coupling.", "The remaining notes are on the crystal's structure and ground state.", "r²SCAN+rVV10 can give a metal moments that are too large, or that the real one lacks, and can choose the wrong order."], "structure": {"cell": {"a": 3.8, "c": 6.243}, "sites": [["Ni", "1a", 0, 0, 0], ["Fe", "1b", 0.5, 0.5, 0], ["Te", "2g", 0, 0.5, 0.2733]], "relaxed_in": "r²SCAN+rVV10", "starting_structure": "a calculated one from the Alexandria database"}, "values": {"log_moment_slope_with_log_volume": 0.31, "hydrostatic_bulk_modulus_GPa": 30.0}, "ground_state": {"method": "r²SCAN+rVV10", "program": "dft", "energy_above_hull_meV_per_atom": 58, "magnetic_order": "antiferromagnetic"}, "notes_on_the_results": {"notes": ["With 2% less and more volume (steps of 0.02 in ln V), and the shape and atoms relaxed, in the same magnetic order, the pressure changes by +0.65 and −0.55 GPa, which is a bulk modulus of 30.0 GPa. Each 1% of volume changes a by 0.20% and c by 0.60%.", "The integral of the spin density's size, which is 0.87 μB per atom, changes by −0.66% when squeezed and by +0.60% when stretched, so d ln m/d ln V is 0.31."]}, "run_times": {"this_property": ["r²SCAN+rVV10 relaxation in a fixed cell, 5 runs (8 atoms, 512 k-points, spin-polarised, 2 steps): 30 to 58 s each on 16 vCPUs (Intel Xeon), summing to 3.5 min."]}}